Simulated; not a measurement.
{"formula": "La4Bi2Te", "space_group": "I-42d", "property": "orbital make-up of the electronic states", "method": {"name": "r²SCAN+rVV10, with Löwdin's projections of the states", "program": "our DFT code", "known_error": "In our tests on 61 crystals, our DFT code and VASP agreed within 0.05 eV on a centre and 1 point on a share nine times in ten, but another choice of orbitals often changes a share by 10 to 60% of itself, and typically moves a centre by 0.1 eV, or by 0.3 for an early metal's d and 0.7 for a metal's p."}, "notes": ["Our DFT code projects the states on free atoms' orbitals, made orthogonal by Löwdin's method, and our own script averages over energy, so counts and shares are approximate.", "A shell's centre is the mean energy of the middle 80% of its filled states, over all its element's atoms, and its marks are the means around their 10% and 90% points. Its count includes its share of the bonds, so a formally empty shell has one too.", "Energies are from the Fermi level, and states are counted down to −12 eV, or −17 for La 5d, Bi 6s, Bi 6p, Te 5s and Te 5p. A shell may have gaps between its marks, so its centre is a mean and needn't be a level. Weight in a distant band can pull a mark far out, and the centre too.", "Densities of states are of both spins, and are converged to about 5%, except beside narrow peaks and in dips. Those at the Fermi level are averaged over about 0.1 eV, so beside a steep edge they take in its tail.", "The rest of the states lies in shells that aren't named, such as most elements' outer s, or in no orbital, as between the atoms. Most metals' empty p shells aren't projected on, so their neighbours' counts and shares take in part of that weight.", "The d shell of La is wide enough to take in part of the neighbours' states, so its weight in the filled states and at the Fermi level can be too high.", "The f shell of La is empty in the free atom, so its count is mixed in from other states, and its weight in the filled states and at the Fermi level depends much on the projection.", "These states are calculated without spin–orbit coupling, which would split Bi 6p and Te 5p."], "values": {"filled_shells": {"La 5d": {"electrons_per_atom": 2.2, "centre_eV": -1.97, "lower_mark_eV": null, "upper_mark_eV": -0.1}, "La 4f": {"electrons_per_atom": 0.1, "centre_eV": -1.62, "lower_mark_eV": -4.0, "upper_mark_eV": -0.1}, "Bi 6s": {"electrons_per_atom": 1.5, "centre_eV": -10.89, "lower_mark_eV": -11.1, "upper_mark_eV": -10.8}, "Bi 6p": {"electrons_per_atom": 3.6, "centre_eV": -2.46, "lower_mark_eV": -3.4, "upper_mark_eV": -1.7}, "Te 5s": {"electrons_per_atom": 1.6, "centre_eV": -12.05, "lower_mark_eV": -12.2, "upper_mark_eV": -11.9}, "Te 5p": {"electrons_per_atom": 4.2, "centre_eV": -3.96, "lower_mark_eV": -4.4, "upper_mark_eV": -2.7}}, "states_at_the_fermi_level_per_eV_per_atom": 0.99, "mean_states_per_eV_per_atom_in_ranges_from_the_fermi_level": {"−1.5 to 0 eV": 0.39, "−0.3 to 0 eV": 1.14, "0 to 0.3 eV": 0.73, "0 to 1.5 eV": 1.36}, "shares_at_the_fermi_level_percent": {"La 5d": 80, "La 4f": 7, "Bi 6p": 5, "Te 5p": 1, "the rest": 6}, "states_at_the_fermi_level_per_eV_per_atom_of_its_element": {"La 5d": 1.38, "La 4f": 0.13, "Bi 6s": 0.008, "Bi 6p": 0.17, "Te 5s": 0.008, "Te 5p": 0.095}}, "structure": {"cell": {"a": 9.729, "c": 9.803}, "sites": [["La", "16e", 0.0729, 0.183, 0.3019], ["Bi", "8d", 0.3796, 0.25, 0.125], ["Te", "4a", 0, 0, 0]], "relaxed_in": "r²SCAN+rVV10", "starting_structure": "a calculated one from the Alexandria database"}, "ground_state": {"method": "r²SCAN+rVV10", "program": "our DFT code", "energy_above_hull_meV_per_atom": 47, "magnetic_order": "none"}, "notes_on_the_results": {"notes": ["Part of La 5d lies far down, among the s bands, which pull its lower mark down to −6.5 eV, so that isn't given as a value.", "Within 1.5 eV of the Fermi level the density of states, per eV and atom and averaged over about 0.1 eV, is highest (4.13) at the upper end of that range. Unaveraged, it is under 0.002, as in a gap or a very light band, from about −1.27 to −0.77 eV."]}, "run_times": {"this_property": ["Our DFT code, r²SCAN+rVV10 single point with density of states (14 atoms, 5×5×5 k-mesh, 10×10×10 k-mesh for the density of states): 1.8 min on 16 vCPUs (AMD EPYC)."]}}